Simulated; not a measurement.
{"formula": "MgAl2TiO6", "space_group": "R3", "property": "electronic permittivity and Born charges", "method": {"name": "HSE06 perturbation theory, with the ions held, on the structure from r²SCAN", "program": "dft", "known_error": "In our tests of HSE06 on 19 crystals without moments, the electronic permittivity was typically 2% from the measured one, and at worst 35% too low."}, "notes": ["The indices and the reflectance, at normal incidence, hold well below the gap and above the vibrations, and the polarisability is by Clausius and Mossotti's relation. A single permittivity is a mean over directions, and the single index and the reflectance follow from the mean electronic permittivity. The principal indices are listed lowest first, and the birefringence is their spread.", "Tensors have x along a and y in the plane of a and b, and a Born tensor is that of the atom at its site's listed position, with a row for each direction of the field. An element's sites are numbered in the structure's order.", "The structure's stability wasn't tested in HSE06.", "The remaining notes are on the crystal's structure and ground state.", "In a wide-gap oxide of Ti, V, Nb, Ta, Mo or W, the gap in r²SCAN is typically 0 to 15% below the measured edge of absorption, by our tests."], "structure": {"cell": {"a": 4.918, "c": 13.263}, "sites": [["Mg", "3a", 0, 0, 0], ["Al", "3a", 0, 0, 0.2132], ["Al", "3a", 0, 0, 0.7088], ["Ti", "3a", 0, 0, 0.5036], ["O", "9b", 0.03, 0.3474, 0.7814], ["O", "9b", 0.0552, 0.7004, 0.2782]], "relaxed_in": "r²SCAN", "starting_structure": "a calculated one from the Alexandria database"}, "values": {"electronic_permittivity": 3.7, "refractive_index": 1.92, "principal_refractive_indices": [1.883, 1.945, 1.945], "birefringence": 0.062, "reflectance_below_the_gap": 0.1, "electronic_polarisability_Å3_per_formula_unit": 10.5, "electronic_permittivity_tensor": [[3.78, 0, 0], [0, 3.78, 0], [0, 0, 3.55]], "born_charges_e": [{"site": "Mg", "mean": 2.28, "tensor": [[2.22, 0.32, 0], [-0.32, 2.22, 0], [0, 0, 2.38]]}, {"site": "Al1", "mean": 2.97, "tensor": [[3.33, 0.05, 0], [-0.05, 3.33, 0], [0, 0, 2.25]]}, {"site": "Al2", "mean": 3.18, "tensor": [[2.91, -0.39, 0], [0.39, 2.91, 0], [0, 0, 3.74]]}, {"site": "Ti", "mean": 4.7, "tensor": [[5.0, 0.02, 0], [-0.02, 5.0, 0], [0, 0, 4.11]]}, {"site": "O1", "mean": -2.28, "tensor": [[-2.96, -0.06, 0.63], [-0.01, -1.9, -0.27], [0.73, -0.29, -2.0]]}, {"site": "O2", "mean": -2.09, "tensor": [[-2.42, 0.26, 0.27], [0.21, -1.7, 0.17], [0.19, 0.25, -2.16]]}]}, "ground_state": {"method": "r²SCAN", "program": "dft", "energy_above_hull_meV_per_atom": 46, "magnetic_order": "none"}, "run_times": {"this_property": ["HSE06 single point (10 atoms, 3×3×3 k-mesh): 4 s on 16 vCPUs (Intel Xeon).", "HSE06 DFPT permittivity and Born charges with their ground state (10 atoms, 3×3×3 k-mesh, further k-points of its own for the field's response): 20 s on 16 vCPUs (Intel Xeon).", "Together these used 6.4 vCPU-minutes."]}}